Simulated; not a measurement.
{"formula": "AgNiPtO4", "space_group": "Imma", "property": "Bader charges", "method": {"name": "r²SCAN+U (U = 2.4 eV on Ni), with Bader's analysis of the density", "program": "our DFT code", "known_error": "In our tests on over 100 crystals, our DFT code's and VASP's mean charges of an element differed by 0.01 e in the median, and by about 0.3 e at most, in perchlorates, where our DFT code's match a calculation with all the electrons."}, "notes": ["A Bader charge is not an oxidation state: in a salt it's usually smaller, and in an alloy it also counts how the atoms share the space.", "Our own script averages the atoms' charges, and gives any maximum of the density on a bond between two like atoms of a non-metal or metalloid to those atoms.", "Electrons between the atoms, as in an electride, count as an atom's unless the density has a maximum there.", "The values leave out spin–orbit coupling.", "The remaining notes are on the crystal's structure and ground state.", "r²SCAN+U can choose the wrong magnetic order, or give one to a crystal that really has none."], "caution": "The crystal's structure or ground state is in some doubt; see the notes after the results.", "structure": {"cell": {"a": 5.911, "b": 6.299, "c": 8.957}, "sites": [["Ag", "4e", 0, 0.25, 0.6533], ["Ni", "4c", 0.25, 0.25, 0.25], ["Pt", "4a", 0, 0, 0], ["O", "8h", 0, 0.0465, 0.222], ["O", "8i", 0.2163, 0.25, 0.0129]], "relaxed_in": "r²SCAN+U (U = 2.4 eV on Ni)", "starting_structure": "a calculated one from the Alexandria database"}, "values": {"mean_charges_e": {"Ag": 0.8, "Ni": 1.39, "Pt": 1.6, "O": -0.95}, "mean_basin_volumes_Å3": {"Ag": 18.4, "Ni": 8.6, "Pt": 13.0, "O": 10.9}}, "ground_state": {"method": "r²SCAN+U", "program": "our DFT code", "energy_above_hull_meV_per_atom": 24, "magnetic_order": "ferromagnetic"}, "notes_on_the_results": {"notes": ["The remaining notes are on the crystal's structure and ground state.", "The crystal comes out as a metal with its U, which suits insulators: a U favours moments, and an order of charges or orbitals that would open a gap can be missed."]}, "run_times": {"this_property": ["Our DFT code, r²SCAN+U single point with Bader charges (14 atoms, 576 k-points, spin-polarised): 55 s on 16 vCPUs (AMD EPYC)."]}}